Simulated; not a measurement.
{"formula": "V4MoSb4", "space_group": "I4/m", "property": "surface energy and work function", "of": {"face": "(1 1 0)", "termination": "Sb, with V at 0.43 Å beneath it as cut"}, "method": {"name": "r²SCAN on a slab", "program": "dft", "known_error": "In our r²SCAN tests on four faces of Fe and Ni, work functions were 0.25 to 1.0 eV too low, and Fe's mean surface energy matched measurement; other magnets' are untested."}, "notes": ["The slab was started in the crystal's magnetic order, and no other was tried at the face.", "The surface stress is rough: in our test on one face of a metal, it went from 0.8 to 1.9 N/m with the mesh and the thickness.", "The moments are sizes, for each element's outermost atoms, however deep those lie. Each is within a sphere whose radius is about 0.4 of its atom's shortest bond, so a change in that bond at the face changes the value by that alone.", "The cut breaks 8.1 V–Sb (2.73 Å) bonds per nm², for the two new faces together.", "The slab is bare and stoichiometric. A learned potential (PET-OMat) chose its cut and starting positions, from which r²SCAN relaxed it. A reconstruction may have been missed, and no other thickness was tried.", "The values leave out spin–orbit coupling.", "The remaining notes are on the crystal's structure and ground state.", "r²SCAN can give a metal moments that are too large, or that the real one lacks, and can choose the wrong order."], "structure": {"cell": {"a": 10.113, "c": 3.444}, "sites": [["V", "8h", 0.3166, 0.3895, 0], ["Mo", "2a", 0, 0, 0], ["Sb", "8h", 0.067, 0.287, 0]], "relaxed_in": "r²SCAN", "starting_structure": "a calculated one, made by putting other elements into a structure from the Materials Project or the Crystallography Open Database and relaxing it with the learned potential PET-OMat", "slab": {"atoms": 36, "thickness_A": 14.3, "surface_cell": {"a": 3.44, "b": 14.3, "gamma": 90.0}}}, "values": {"surface_energy_J_per_m2": 0.51, "work_function_eV": 4.47, "tensile_surface_stress_averaged_over_directions_N_per_m": 0.3, "outer_atoms_move_out_from_slab_middle_A": {"Sb": 0.05}, "moment_within_spheres_of_topmost_atoms_μB": {"V": 1.45, "Mo": 0.62}, "their_moment_within_spheres_in_the_crystal_μB": {"V": 1.45, "Mo": 0.69}}, "ground_state": {"method": "r²SCAN", "program": "dft", "energy_above_hull_meV_per_atom": 60, "magnetic_order": "antiferromagnetic"}, "run_times": {"this_property": ["The learned potential PET-OMat, first guess at the structure, which DFT may not use (18 atoms): 10 s on 4 vCPUs (AMD EPYC).", "The learned potential PET-OMat, screening and relaxations of candidate slabs, 3 runs (at most 96 atoms): from 57 s (1 face) to 3.5 min (13 faces) on 16 vCPUs, summing to 6.1 min.", "r²SCAN relaxation in a fixed cell, 3 runs (spin-polarised, cell with vacuum, 5 steps): from 61 s (36 atoms, 33 k-points) to 5.3 min (54 atoms, 22 k-points) on 16 vCPUs (AMD EPYC), summing to 8.7 min.", "r²SCAN single point, 6 runs (spin-polarised): from 58 s (18 atoms, 720 k-points) to 3.4 min (54 atoms, 48 k-points, cell with vacuum) on 16 vCPUs, summing to 12 min.", "Together these used 7.1 vCPU-hours.", "These runs were for 3 cuts of its faces together."]}}